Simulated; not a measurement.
{"material": "amorphous TiO₂", "defect": "P in place of Ti", "method": "These results are calculated by density functional theory, in the hybrid HSE06 unless a key names another functional. The film is modelled by 6 periodic cells, with no surface, which were chosen from 8 for a low energy and a wide gap. First the learned potential PET-MAD-S 1.6 quenched them from the melt at about 50 K/ps, with springs to keep hot anions from pairing. r²SCAN then aged each by keeping whichever of over 100 local disturbances lowered it, and r²SCAN+rVV10 relaxed it to zero stress. Plain r²SCAN then relaxed its atoms once more. Each site is a random Ti atom of a cell. The film only relaxes about the defect, and isn't melted or annealed with it, so an impurity that was there during growth may be bonded otherwise. Our plane-wave PAW DFT code relaxed each charge at fixed volume and spin, first in r²SCAN (500 eV) from distorted starts and from the neighbouring charges' structures, and then in HSE06 (450 eV) from the best of those, at Γ. Spin–orbit coupling and zero-point motion are left out. Charged cells have Kumagai and Oba's correction, and vertical levels that of Gake et al., both in our own code, with the film's dielectric constants from perturbation theory in r²SCAN, at Γ in one to three of its cells.", "known_error": "In our tests, mostly on vacancies, H and main-group guests in oxides and nitrides, a site's thermodynamic level in HSE06 moved by 0.05 eV in VASP at the same structures (root mean square), by 0.2 in a cell four times as large, and by 0.2 with 60% more starts, which moved a mean of six sites by 0.1. Most hardly moved, and a few by 1 eV or more. Those starts moved HSE06's vertical levels by 0.4 eV, and formation energies in both HSE06 and r²SCAN by 0.2, apart from two sites in Si₃N₄. Where we compared them, HSE06's gaps of such cells lay from about 1.5 eV under measured ones (SiO₂ and AlN) to about 1 over (Nb₂O₅), so whether a level near an edge is in a real film's gap isn't settled.", "check_against_measurements": "In HSE06, eleven vertical levels in amorphous oxides were 0.9 eV from measured absorption, photoemission and detrapping energies (root mean square), which misses our bar of 0.6, though an absorption also has the attraction that these leave out. The error in a change was 1.2 eV, against 2.1 for predicting none. HSE06's thermodynamic levels in two silicate glasses failed against redox potentials in melts: under 80% of pairs were in order, and changes were worse than predicting none. A melt compensates each charge and these cells don't, and the errors follow the defect's charge, by about 1 eV for each unit.", "definitions": "A level is the Fermi level at which two relaxed charges are equal in energy, whatever barrier lies between them. A vertical level keeps the atoms of its first charge, and has no attraction between electron and hole. Each method's edges are its own highest filled and lowest empty levels of the same cell with nothing added. They can be tail states, and they and the film's own traps can lie on the miscoordinated atoms that a fast quench leaves. U is the level at which a charge gains an electron less that at which it loses one. It is given only at sites where every carrier is on or beside the defect, and the spin on the P changes in both steps with no bond between anions made or broken, so its mean needn't be the difference of the mean levels. A carrier counts as spread if under about half of it lies in a sphere of 15 atoms' volume. So small a cell can't hold a shallow, hydrogen-like state. A state with no unpaired electron is spin-restricted. Each method has its own state of each charge, which is the lowest that it found, except that one with a spread carrier has to be 0.7 eV lower to count, and one with a carrier trapped elsewhere 0.5 eV. Charges that weren't tried can be lower, as the film itself can trap further carriers. A bond is any contact within 0.45 Å of the covalent radii's sum that no third atom bridges at over 80°. Formation energies have the Fermi level at the method's own valence edge, and exchange atoms with black P and ω-Ti. They leave out what the glass itself gained, where undoing the defect shows a gain. If the P held all the change, its formal valence would be the charge plus 4. An atom's spin or share is that in its Voronoi cell.", "charges_tried": ["+1", "0", "−1"], "site": "1 of 6", "place_angstrom": [1.28, 7.54, 6.52], "bonds_of_the_Ti_that_was_there_in_r2scan": "O at 1.82, O at 1.93, O at 1.93, O at 1.96, O at 1.97, O at 2.08 Å", "the_host_cells_atoms_by_number_of_bonds_in_r2scan": {"O": {"2": 14, "3": 55, "4": 3}, "Ti": {"4": 1, "5": 11, "6": 22, "7": 2}}, "structure_before_relaxing_made_from_the_r2scan_host": {"lattice_angstrom": [[10.664, 0.099, 0.021], [0.099, 10.546, 0.112], [0.021, 0.118, 11.075]], "positions_angstrom": {"O1": [8.8, 3.4, 10.56], "O2": [9.72, 7.33, 10.16], "O3": [4.75, 6.49, 8.78], "O4": [3.1, 1.81, 10.62], "O5": [5.94, 9.86, 2.09], "O6": [5.13, 2.06, 8.07], "O7": [6.82, 10.5, 8.27], "O8": [3.29, 4.92, 2.75], "O9": [7.16, 10.32, 5.16], "O10": [10.29, 5.09, 1.02], "O11": [1.79, 2.48, 8.04], "O12": [2.86, 7.14, 7.31], "O13": [4.77, 0.85, 5.67], "O14": [10.26, 10.37, 5.11], "O15": [7.7, 7.9, 4.35], "O16": [4.46, 7.49, 2.28], "O17": [3.17, 9.18, 0.49], "O18": [6.52, 1.99, 11.0], "O19": [8.03, 10.03, 11.21], "O20": [10.56, 7.24, 7.83], "O21": [1.97, 7.42, 9.89], "O22": [2.68, 9.36, 2.98], "O23": [3.44, 0.05, 8.22], "O24": [3.84, 6.53, 4.94], "O25": [1.55, 10.35, 9.68], "O26": [4.18, 1.03, 3.21], "O27": [5.15, 9.0, 4.48], "O28": [8.65, 10.0, 3.05], "O29": [1.54, 6.83, 1.8], "O30": [9.84, 3.79, 7.91], "O31": [1.67, 1.27, 3.7], "O32": [7.6, 3.96, 4.65], "O33": [9.68, 2.14, 3.57], "O34": [9.09, 7.87, 1.73], "O35": [2.23, 4.7, 11.14], "O36": [9.08, 6.11, 3.54], "O37": [8.79, 5.57, 6.03], "O38": [9.51, 9.46, 8.94], "O39": [1.17, 9.17, 7.6], "O40": [0.3, 9.16, 2.86], "O41": [4.83, 3.27, 4.34], "O42": [8.1, 3.45, 1.87], "O43": [4.47, 4.78, 6.66], "O44": [0.3, 9.07, 0.34], "O45": [8.47, 1.62, 6.17], "O46": [6.2, 7.94, 11.08], "O47": [2.41, 3.32, 5.16], "O48": [3.74, 4.14, 9.2], "O49": [6.92, 1.63, 3.42], "O50": [5.19, 10.28, 10.47], "O51": [0.47, 2.68, 10.43], "O52": [5.61, 3.86, 1.54], "O53": [7.49, 5.64, 0.33], "O54": [6.21, 4.44, 9.73], "O55": [10.56, 7.53, 4.98], "O56": [2.18, 8.62, 5.2], "O57": [6.32, 6.72, 5.97], "O58": [9.71, 1.13, 1.04], "O59": [5.24, 8.75, 7.02], "O60": [1.5, 4.92, 8.7], "O61": [6.12, 5.5, 3.34], "O62": [4.41, 6.05, 11.19], "O63": [0.78, 4.79, 3.56], "O64": [0.85, 3.05, 1.94], "O65": [8.29, 8.88, 6.92], "O66": [8.31, 1.38, 9.09], "O67": [10.45, 3.67, 5.52], "O68": [1.2, 5.61, 6.14], "O69": [10.38, 1.09, 7.86], "O70": [7.39, 6.85, 8.74], "O71": [2.15, 0.57, 5.9], "O72": [7.06, 3.81, 7.34], "Ti73": [9.82, 2.92, 1.1], "Ti74": [3.1, 5.91, 9.79], "Ti75": [6.64, 3.42, 3.13], "Ti76": [5.33, 3.8, 8.12], "Ti77": [3.32, 10.65, 10.24], "Ti78": [4.73, 5.55, 1.94], "Ti79": [8.93, 7.76, 8.34], "Ti80": [7.44, 5.97, 4.61], "Ti81": [0.98, 4.05, 7.27], "Ti82": [3.41, 1.68, 4.71], "Ti83": [3.72, 8.1, 3.95], "Ti84": [9.38, 8.11, 3.58], "Ti85": [5.81, 10.7, 3.7], "Ti86": [1.64, 8.59, 1.57], "Ti87": [0.62, 2.85, 3.87], "Ti88": [0.65, 8.61, 9.5], "Ti89": [4.6, 6.89, 6.95], "Ti90": [1.29, 10.05, 4.34], "Ti91": [9.83, 2.5, 9.2], "Ti92": [6.24, 6.41, 10.04], "Ti93": [1.54, 0.41, 7.6], "Ti94": [1.39, 4.95, 1.73], "Ti95": [9.12, 6.42, 0.58], "Ti96": [3.77, 4.58, 4.9], "Ti97": [5.05, 0.29, 7.38], "Ti98": [10.35, 5.62, 4.93], "Ti99": [9.4, 9.91, 1.3], "Ti100": [5.06, 8.83, 0.93], "Ti101": [8.68, 0.77, 4.37], "Ti102": [2.23, 3.2, 9.84], "Ti103": [8.46, 3.6, 6.33], "Ti104": [6.75, 8.65, 5.86], "Ti105": [7.0, 3.58, 0.18], "Ti106": [6.84, 0.49, 10.09], "Ti107": [8.76, 10.77, 7.73], "P108": [1.28, 7.54, 6.52]}}, "gap_in_hse06_ev": 4.27, "gap_in_r2scan_ev": 3.01, "levels": [{"charges": "+1/0", "above_valence_edge_in_hse06_ev": 3.35, "below_conduction_edge_in_hse06_ev": 0.92, "above_valence_edge_in_r2scan_ev": 2.79, "notes_on_hse06": ["Here a carrier lies mainly on the film's atoms beyond the defect's first neighbours at charge 0, in a trap that the film has anyway or that the defect made."]}, {"charges": "0/−1", "above_valence_edge_in_hse06_ev": 3.42, "below_conduction_edge_in_hse06_ev": 0.84, "above_valence_edge_in_r2scan_ev": 2.9, "notes_on_hse06": ["Here a carrier lies mainly on the film's atoms beyond the defect's first neighbours at charge 0 and −1, in a trap that the film has anyway or that the defect made."]}], "states_in_hse06": [{"charge": "+1", "unpaired_electrons": 0, "lowest_of_the_charges_tried_at_fermi_levels": "below 3.35 eV", "formation_energy_in_r2scan_ev": 0.9, "correction_included_in_hse06_ev": -0.03, "bonds_of_the_added_P": "O at 1.51, O at 1.53, O at 1.53, O at 1.54 Å", "unpaired_electrons_tried_in_either_method": [0], "starts": {"HSE06": 1, "r²SCAN": 9}, "largest_force_ev_per_angstrom": 0.032, "relaxed_positions_of_atoms_that_moved_over_0.15_angstrom": {"O2": [9.96, 7.09, 9.71], "O8": [3.24, 5.0, 2.6], "O9": [7.01, 10.38, 5.17], "O12": [2.89, 7.01, 7.4], "O13": [4.52, 0.84, 5.64], "O14": [9.99, 10.26, 5.14], "O15": [7.57, 7.93, 4.23], "O17": [3.13, 9.28, 0.62], "O20": [11.12, 6.96, 6.82], "O22": [2.46, 9.09, 3.21], "O26": [4.01, 0.98, 3.14], "O28": [8.53, 10.05, 2.96], "O30": [9.81, 3.6, 7.89], "O31": [1.28, 0.97, 3.72], "O32": [7.64, 4.1, 4.77], "O33": [9.6, 2.2, 3.85], "O34": [9.09, 7.76, 1.56], "O36": [9.07, 6.1, 3.7], "O37": [8.89, 6.11, 6.27], "O38": [9.64, 9.15, 8.58], "O39": [1.36, 8.93, 7.73], "O40": [0.15, 9.35, 2.64], "O41": [4.94, 3.52, 4.3], "O43": [4.69, 4.76, 6.72], "O47": [2.41, 3.0, 4.65], "O53": [7.68, 5.65, 0.16], "O55": [10.62, 7.77, 4.45], "O56": [2.11, 8.33, 5.46], "O60": [1.41, 4.86, 8.83], "O61": [6.24, 5.62, 3.27], "O63": [0.82, 4.98, 3.66], "O64": [0.75, 3.14, 2.08], "O65": [8.21, 8.77, 6.79], "O66": [8.43, 1.14, 9.12], "O67": [10.43, 4.0, 5.59], "O68": [2.13, 4.82, 6.18], "O69": [10.4, 0.93, 7.79], "O71": [1.9, 0.27, 5.9], "Ti73": [9.78, 3.07, 1.01], "Ti75": [6.41, 3.52, 3.36], "Ti79": [8.95, 7.38, 7.85], "Ti82": [2.97, 1.3, 4.58], "Ti84": [9.21, 8.14, 3.35], "Ti85": [5.67, 10.79, 3.69], "Ti87": [0.56, 2.97, 3.93], "Ti89": [4.76, 6.89, 6.98], "Ti90": [0.93, 9.79, 4.44], "Ti94": [1.41, 5.01, 1.87], "Ti95": [9.29, 6.43, 0.29], "Ti96": [3.63, 4.62, 5.2], "Ti98": [10.36, 6.01, 5.02], "Ti99": [9.39, 10.06, 1.27], "Ti101": [8.51, 0.82, 4.3], "Ti103": [8.51, 3.43, 6.35], "Ti107": [8.78, 10.56, 7.72], "P108": [1.71, 7.75, 6.81]}}, {"charge": "0", "unpaired_electrons": 1, "carriers": "some trapped elsewhere in the film", "lowest_of_the_charges_tried_at_fermi_levels": "above 3.35 eV and below 3.42 eV", "formation_energy_in_r2scan_ev": 3.69, "bonds_of_the_added_P": "O at 1.52, O at 1.53, O at 1.53, O at 1.54 Å", "atoms_with_most_spin": [{"atom": "Ti74", "spin": 0.83, "from_the_added_atom_angstrom": 3.7, "bonds": "O at 1.98, O at 2.06, O at 2.06, O at 2.14, O at 2.15, O at 2.15, O at 2.51 Å"}], "other_minima": [{"uncorrected_energy_over_this_in_hse06_ev": 0.14, "unpaired_electrons": 1}], "unpaired_electrons_tried_in_either_method": [1], "starts": {"HSE06": 4, "r²SCAN": 19}, "largest_force_ev_per_angstrom": 0.019, "relaxed_positions_of_atoms_that_moved_over_0.15_angstrom": {"O2": [9.94, 7.11, 9.73], "O3": [4.91, 6.47, 8.73], "O6": [5.26, 2.05, 8.0], "O8": [3.24, 5.04, 2.64], "O9": [6.99, 10.38, 5.2], "O11": [1.8, 2.39, 7.9], "O12": [2.88, 7.02, 7.49], "O13": [4.51, 0.82, 5.63], "O14": [9.99, 10.27, 5.18], "O15": [7.57, 7.93, 4.23], "O17": [3.13, 9.31, 0.64], "O20": [11.11, 6.94, 6.86], "O22": [2.45, 9.08, 3.24], "O26": [4.01, 0.97, 3.14], "O30": [9.83, 3.63, 7.9], "O31": [1.28, 0.97, 3.73], "O32": [7.64, 4.1, 4.76], "O33": [9.6, 2.19, 3.86], "O34": [9.08, 7.78, 1.58], "O36": [9.09, 6.11, 3.7], "O37": [8.89, 6.06, 6.26], "O38": [9.58, 9.16, 8.6], "O39": [1.32, 8.94, 7.74], "O40": [0.14, 9.35, 2.67], "O41": [4.94, 3.53, 4.3], "O43": [4.66, 4.73, 6.7], "O47": [2.41, 3.0, 4.65], "O53": [7.66, 5.66, 0.18], "O55": [10.62, 7.79, 4.49], "O56": [2.12, 8.29, 5.5], "O60": [1.45, 4.85, 8.83], "O61": [6.25, 5.62, 3.25], "O63": [0.81, 4.97, 3.68], "O64": [0.74, 3.15, 2.1], "O65": [8.22, 8.75, 6.78], "O66": [8.42, 1.15, 9.12], "O67": [10.44, 3.98, 5.6], "O68": [2.11, 4.85, 6.16], "O69": [10.39, 0.94, 7.79], "O71": [1.89, 0.24, 5.89], "Ti73": [9.78, 3.09, 1.01], "Ti75": [6.42, 3.52, 3.36], "Ti79": [8.95, 7.38, 7.88], "Ti82": [2.95, 1.29, 4.58], "Ti83": [3.74, 7.95, 3.92], "Ti84": [9.21, 8.16, 3.36], "Ti85": [5.67, 10.78, 3.7], "Ti87": [0.56, 2.98, 3.94], "Ti89": [4.76, 6.87, 6.97], "Ti90": [0.93, 9.77, 4.49], "Ti94": [1.43, 5.03, 1.87], "Ti95": [9.27, 6.44, 0.3], "Ti96": [3.62, 4.62, 5.18], "Ti98": [10.37, 6.01, 5.03], "Ti99": [9.39, 10.09, 1.31], "Ti101": [8.51, 0.85, 4.34], "Ti102": [2.27, 3.33, 10.01], "Ti107": [8.76, 10.56, 7.72], "P108": [1.7, 7.74, 6.86]}}, {"charge": "−1", "unpaired_electrons": 2, "carriers": "some trapped elsewhere in the film", "lowest_of_the_charges_tried_at_fermi_levels": "above 3.42 eV", "formation_energy_in_r2scan_ev": 6.59, "correction_included_in_hse06_ev": 0.08, "bonds_of_the_added_P": "O at 1.51, O at 1.53, O at 1.54, O at 1.54 Å", "atoms_with_most_spin": [{"atom": "Ti107", "spin": 0.88, "from_the_added_atom_angstrom": 4.4, "bonds": "O at 2.01, O at 2.07, O at 2.08, O at 2.13, O at 2.15, O at 2.17, O at 2.54 Å"}, {"atom": "Ti74", "spin": 0.84, "from_the_added_atom_angstrom": 3.5, "bonds": "O at 2.00, O at 2.06, O at 2.06, O at 2.14, O at 2.16, O at 2.17, O at 2.38 Å"}], "other_minima": [{"uncorrected_energy_over_this_in_hse06_ev": 1.48, "unpaired_electrons": 0}], "unpaired_electrons_tried_in_either_method": [0, 2], "starts": {"HSE06": 3, "r²SCAN": 37}, "largest_force_ev_per_angstrom": 0.024, "relaxed_positions_of_atoms_that_moved_over_0.15_angstrom": {"O2": [9.98, 7.18, 9.98], "O3": [4.93, 6.41, 8.66], "O6": [5.3, 2.08, 8.08], "O8": [3.23, 5.05, 2.59], "O9": [7.04, 10.31, 5.26], "O11": [1.87, 2.47, 7.89], "O12": [2.79, 7.04, 7.56], "O13": [4.58, 0.83, 5.7], "O14": [10.01, 10.29, 5.31], "O17": [3.17, 9.37, 0.72], "O20": [10.92, 7.12, 7.25], "O21": [1.96, 7.57, 10.05], "O22": [2.51, 9.03, 3.35], "O23": [3.51, 0.16, 8.31], "O25": [1.57, 10.5, 9.75], "O26": [4.03, 0.9, 3.22], "O31": [1.34, 0.95, 3.79], "O38": [9.63, 9.23, 8.79], "O39": [1.38, 9.06, 7.9], "O40": [0.17, 9.29, 2.84], "O41": [4.83, 3.53, 4.28], "O44": [0.29, 9.18, 0.45], "O45": [8.41, 1.76, 6.1], "O47": [2.4, 2.98, 4.77], "O55": [10.51, 7.59, 4.6], "O56": [1.88, 8.3, 5.64], "O61": [6.18, 5.59, 3.23], "O65": [8.29, 8.65, 6.86], "O68": [1.88, 5.04, 6.04], "O70": [7.61, 6.9, 8.82], "O71": [1.96, 0.27, 5.97], "Ti75": [6.3, 3.48, 3.34], "Ti77": [3.33, 10.77, 10.35], "Ti78": [4.73, 5.52, 1.79], "Ti79": [9.14, 7.6, 8.18], "Ti82": [3.04, 1.29, 4.68], "Ti83": [3.85, 7.91, 3.84], "Ti84": [9.22, 8.13, 3.43], "Ti88": [0.67, 8.71, 9.79], "Ti90": [0.93, 9.8, 4.6], "Ti93": [1.56, 0.56, 7.74], "Ti95": [9.22, 6.43, 0.44], "Ti96": [3.5, 4.63, 5.18], "Ti98": [10.3, 5.78, 4.81], "Ti99": [9.37, 10.07, 1.37], "Ti101": [8.49, 0.92, 4.39], "Ti102": [2.23, 3.34, 9.94], "Ti107": [8.81, 10.65, 7.52], "P108": [1.57, 7.81, 7.04]}}]}